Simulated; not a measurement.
{"reaction": "Ti(tBu)4 → Ti(tBu)3 + tBu", "what": "Loss of tBu from tetrakis(tert-butyl)titanium as a radical, in the gas", "ligands": {"tBu": "tert-butyl"}, "about": "Each species is calculated as one uncharged molecule in vacuum, in its lowest form found, whatever its form in a real solid, liquid or vapour. Molecules are chosen to fill series, and some have never been made.", "series": ["Loss of tBu from M(tBu)4 as a radical, in the gas", "Loss of X from TiX4 as a radical, in the gas", "Loss of tBu from Ti(tBu)Z3 as a radical, in the gas"], "method": {"program": "The DFT code, in Gaussian basis sets, with all electrons and scalar relativity (X2C).", "structures": "Shapes, conformers and spins were searched with the learned potential OrbMol-v2. The lowest few of each spin were then relaxed in PBE0-D3(BJ), which also gave the harmonic vibrations. That used x2c-TZVPPall on C and H, and the energies' basis on other atoms.", "energies": "Single points on those structures, each with a search for lower electronic states, in x2c-TZVPPall (quadruple zeta from K on) with added diffuse functions, and with no counterpoise correction. Open shells are unrestricted, and so is a singlet where that lowers it. Each species has the spin that is lowest in ωB97M-V, which is the main method. ωB97M(2) is a double hybrid. Its second-order term can fail badly for a partly filled d shell, above all in the first row.", "thermal_terms": "An ideal gas at 1 bar, of rigid rotors with PBE0-D3(BJ)'s unscaled harmonic vibrations. The entropy of modes under about 100 cm⁻¹ is damped by Grimme's formula. Only one conformer counts, so entropies and free energies of floppy molecules are rough. All the methods share these terms, and the spin–orbit shift.", "charges_and_bond_orders": "Intrinsic charges and spin populations come from the DFT code's own form of intrinsic atomic orbitals, and bond orders are Wiberg–Mayer indices in similar orbitals.", "spin_orbit_coupling": "Only degenerate radicals' first-order lowering is counted, from their PBE0 orbitals, or for a free atom from the DFT code's built-in PBE atom."}, "check_against_measurements": "On 30 measured transition metals' bond enthalpies (nearly all to F, Cl or methyl, and none of them to Zr or Hf), ωB97M-V is off by a mean of 18 kJ/mol (4.8%), and passes the marks that were set beforehand. Its changes between like molecules are 23% off, and 47 of the 49 clear ones have the right sign. The other methods' mean errors are PBE0-D3(BJ) 3.7%, r²SCAN-D4 6.2%, ωB97M(2) 5.3%, CCSD(T) 3.8% on 25. CCSD(T)'s leaves out 1 case with a free Cu atom or opposed spins, withheld by a rule made after this check showed that such values can be far off.", "check_of_the_search": "Of 139 random reactions that were searched again, with 2.5 times the effort and other random starts, 0 of 263 species and 2 of 32 saddles came out over 4 kJ/mol lower. The largest fall in a barrier was 41 kJ/mol (13%). The reaction enthalpies moved by a mean of 0.1 kJ/mol (0.04%). That leaves out 1 whose repeat hadn't ended.", "products_less_reactants": {"enthalpy_at_298_K_kJ_per_mol": {"ωB97M-V": 200.5, "PBE0-D3(BJ)": 187.5, "r²SCAN-D4": 188.0, "ωB97M(2)": 213.2}, "agreement": "The 4 values agree on its sign. They span 26 kJ/mol, or 13% of ωB97M-V's.", "its_parts_kJ_per_mol": {"ωB97M-V electronic energy": 218.1, "spin–orbit shift": 0.0, "PBE0-D3(BJ) zero-point energy": -22.0, "heating to 298 K": 4.4}, "PBE0-D3(BJ)_entropy_at_298_K_J_per_mol_K": 248, "ωB97M-V_Gibbs_energy_at_1_bar_kJ_per_mol": {"298 K": 127, "500 K": 80, "700 K": 35}, "D3(BJ)_dispersion's_part_of_PBE0's_value_kJ_per_mol": 41.7}, "the_broken_bond_in_PBE0-D3(BJ)": {"ligand": "tBu", "distances_Å": {"Ti–C": 2.13}, "bond_order": 0.78, "relaxed_force_constant_N_per_m": 153, "ligand's_intrinsic_charge_e": -0.33, "ligand's_Bader_charge_e": -0.47, "electronic_energy_to_part_the_unrelaxed_fragments_kJ_per_mol": 277, "their_relaxation_afterwards_kJ_per_mol": {"the rest": -29, "the ligand": -42}}, "ceilings_on_the_rate": {"method": "A rough ceiling, as no path was searched: the equilibrium constant, times the rate at which the two products would rejoin if every collision of hard spheres 5 Å across did so, and at most kT/h. A barrier to rejoining, a change of spin or the need to line up makes the real rate lower, perhaps by powers of ten. It's the forward rate alone, in the high-pressure limit, so a small molecule at a reactor's pressure can be far slower, and a surface far faster. The rates aren't checked against measurements, and an error of 10 kJ/mol changes one 8-fold at 300 °C. The methods share their entropies, whose error can be tenfold too, and isn't in the spread.", "200 °C": {"log10_of_the_rate_per_s": {"ωB97M-V": 0.3, "PBE0-D3(BJ)": 1.7, "r²SCAN-D4": 1.7, "ωB97M(2)": -1.1}, "spread_across_methods_in_powers_of_ten": 2.8, "in_ωB97M-V": {"set_by": "the products' parting", "ΔH_kJ_per_mol": 199, "log10_of_the_prefactor_of_exp(−ΔH/RT)_per_s": 22.2}}, "300 °C": {"log10_of_the_rate_per_s": {"ωB97M-V": 4.0, "PBE0-D3(BJ)": 5.1, "r²SCAN-D4": 5.1, "ωB97M(2)": 2.8}, "spread_across_methods_in_powers_of_ten": 2.3, "in_ωB97M-V": {"set_by": "the products' parting", "ΔH_kJ_per_mol": 197, "log10_of_the_prefactor_of_exp(−ΔH/RT)_per_s": 22.0}}, "400 °C": {"log10_of_the_rate_per_s": {"ωB97M-V": 6.5, "PBE0-D3(BJ)": 7.5, "r²SCAN-D4": 7.5, "ωB97M(2)": 5.5}, "spread_across_methods_in_powers_of_ten": 2.0, "in_ωB97M-V": {"set_by": "the products' parting", "ΔH_kJ_per_mol": 196, "log10_of_the_prefactor_of_exp(−ΔH/RT)_per_s": 21.7}}}, "species": [{"species": "Ti(tBu)4", "name": "tetrakis(tert-butyl)titanium", "formula": "C16H36Ti", "spin": "singlet", "starts_relaxed": {"by the learned potential": 32, "by DFT, until clearly higher": 1}, "in_PBE0-D3(BJ)": {"bonds_to_the_centre": [{"ligand": "tBu", "count": 4, "distances_Å": {"Ti–C": 2.129}, "bond_order": 0.78, "relaxed_force_constant_N_per_m": 153, "ligand's_intrinsic_charge_e": -0.33}], "angles_degrees": {"C–Ti–C": [109]}, "centre's_charge_e": {"intrinsic": 1.33, "Bader": 1.86}, "dipole_moment_D": 0.0, "highest_filled_level_eV": -6.43, "orbital_gap_eV": 5.25, "zero_point_energy_kJ_per_mol": 1265.8, "entropy_at_298_K_J_per_mol_K": 671, "strongest_harmonic_infrared_bands_[cm⁻¹,km/mol]": [[814, 102], [1504, 102], [2990, 970], [3082, 255], [3126, 184]], "atoms_Å": "Ti 0.000 0.000 0.000; C -0.713 2.665 1.218; C -0.991 1.186 1.465; C -2.496 0.950 1.399; C -0.496 0.817 2.859; H 0.340 2.921 1.348; H -1.276 3.274 1.941; H -1.018 2.994 0.223; H -2.769 -0.098 1.538; H -2.996 1.518 2.197; H -2.932 1.286 0.456; H 0.584 0.935 2.972; H -0.752 -0.206 3.138; H -0.967 1.474 3.606; C -0.188 -0.387 -2.984; C -1.066 0.107 -1.840; C -1.480 1.548 -2.123; C -2.319 -0.760 -1.771; H -0.764 -0.387 -3.921; H 0.681 0.252 -3.152; H 0.171 -1.408 -2.835; H -1.976 1.605 -3.103; H -2.191 1.932 -1.390; H -0.631 2.234 -2.159; H -2.985 -0.480 -0.952; H -2.088 -1.822 -1.667; H -2.896 -0.653 -2.700; C 1.151 -2.185 1.730; C 0.078 -2.024 0.658; C 0.410 -2.943 -0.512; C -1.268 -2.437 1.243; H 1.145 -3.217 2.109; H 2.157 -1.998 1.349; H 0.993 -1.532 2.591; H 1.352 -2.687 -1.001; H 0.508 -3.979 -0.154; H -0.371 -2.950 -1.275; H -1.521 -1.880 2.147; H -2.092 -2.320 0.537; H -1.240 -3.499 1.525; C 1.952 2.007 -1.119; C 1.980 0.732 -0.284; C 2.825 -0.312 -1.006; C 2.622 1.039 1.065; H 2.971 2.413 -1.210; H 1.338 2.793 -0.674; H 1.593 1.836 -2.135; H 2.967 -1.219 -0.415; H 3.828 0.094 -1.203; H 2.407 -0.604 -1.972; H 3.664 1.358 0.915; H 2.650 0.173 1.730; H 2.120 1.851 1.593"}}, {"species": "Ti(tBu)3", "name": "tris(tert-butyl)titanium", "formula": "C12H27Ti", "spin": "doublet", "⟨S²⟩_in_ωB97M-V": 0.756, "starts_relaxed": {"by the learned potential": 32, "by DFT, until clearly higher": 2}, "in_PBE0-D3(BJ)": {"bonds_to_the_centre": [{"ligand": "tBu", "count": 2, "distances_Å": {"Ti–C": 2.095}, "bond_order": 0.71, "relaxed_force_constant_N_per_m": 141, "ligand's_intrinsic_charge_e": -0.35}, {"ligand": "tBu", "count": 1, "distances_Å": {"Ti–C": 2.118}, "bond_order": 0.71, "relaxed_force_constant_N_per_m": 154, "ligand's_intrinsic_charge_e": -0.38}], "angles_degrees": {"C–Ti–C": [116, 121, 122]}, "centre's_charge_e": {"intrinsic": 1.06, "Bader": 1.58}, "centre's_intrinsic_spin_population": 1.06, "dipole_moment_D": 0.58, "highest_filled_level_eV": -4.43, "orbital_gap_eV": 3.88, "zero_point_energy_kJ_per_mol": 937.7, "entropy_at_298_K_J_per_mol_K": 606, "strongest_harmonic_infrared_bands_[cm⁻¹,km/mol]": [[2955, 256], [2970, 381], [2993, 101], [3059, 109], [3098, 110]], "atoms_Å": "Ti 0.000 0.000 0.000; C 2.792 0.295 -0.277; C 1.880 0.088 0.920; C 1.659 -1.400 1.151; C 2.380 0.813 2.144; H 2.966 1.357 -0.464; H 2.386 -0.140 -1.199; H 3.774 -0.181 -0.127; H 0.960 -1.864 0.405; H 1.247 -1.621 2.138; H 2.568 -2.000 1.011; H 1.733 0.657 3.011; H 2.434 1.891 1.967; H 3.390 0.486 2.435; C -1.058 2.083 0.861; C -1.643 0.702 1.138; C -1.428 0.294 2.584; C -3.105 0.609 0.765; H -1.636 2.645 0.125; H -0.944 2.704 1.755; H -0.003 2.057 0.460; H -1.963 0.960 3.281; H -1.790 -0.722 2.764; H -0.374 0.324 2.879; H -3.287 0.878 -0.280; H -3.484 -0.407 0.907; H -3.733 1.269 1.383; C 0.662 -1.585 -2.815; C -0.297 -0.947 -1.843; C -1.412 -1.889 -1.414; C -0.868 0.368 -2.339; H 1.455 -0.895 -3.115; H 0.160 -1.917 -3.736; H 1.142 -2.466 -2.380; H -1.989 -1.503 -0.560; H -2.146 -2.049 -2.219; H -1.020 -2.867 -1.126; H -0.137 0.946 -2.906; H -1.770 0.246 -2.957; H -1.230 1.028 -1.516"}}, {"species": "tBu", "name": "tert-butyl radical", "formula": "C4H9", "smiles": "C[C](C)C", "spin": "doublet", "⟨S²⟩_in_ωB97M-V": 0.754}], "run_times": ["search over shapes, conformers and spins, with the learned potential OrbMol-v2, 3 runs (13 to 53 atoms): 9 to 456 s each on 4 vCPUs (AMD EPYC).", "PBE0-D3(BJ) relaxations and vibrations, in the DFT code (53 atoms): 519 s on 32 vCPUs (AMD EPYC).", "single points in four functionals, with PBE0's charges and bond orders, in the DFT code (53 atoms): 679 s on 32 vCPUs (AMD EPYC).", "PBE0-D3(BJ) relaxations and vibrations, in the DFT code (40 atoms): 1,302 s on 16 vCPUs (AMD EPYC).", "single points in four functionals, with PBE0's charges and bond orders, in the DFT code (40 atoms): 690 s on 16 vCPUs (AMD EPYC).", "PBE0-D3(BJ) relaxations and vibrations, in the DFT code (13 atoms): 42 s on 4 vCPUs (AMD EPYC).", "single points in four functionals, with PBE0's charges and bond orders, in the DFT code (13 atoms): 39 s on 4 vCPUs (AMD EPYC).", "PBE0-D3(BJ) single points of the two unrelaxed fragments, in the DFT code (40 atoms): 48 s on 16 vCPUs (AMD EPYC)."]}